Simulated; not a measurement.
{"formula": "Cs2GeS3", "space_group": "C2/m", "property": "relaxed structure and formation energy", "method": {"name": "r²SCAN+rVV10", "program": "dft"}, "notes": ["A learned potential took the relaxation's first steps, and DFT finished it. No distortion of lower symmetry was looked for, except any that an order of spins or orbitals brings, so the crystal may be unstable against one.", "The hull is built from a list of measured and predicted phases of these elements, in the same method. Most of those were relaxed by a learned potential and then loosely by DFT, which in a few left the potential's cell as it was.", "A label such as Cs1 counts that element's sites, in the structure's order.", "The formation energy is relative to bcc Cs, diamond Ge and orthorhombic S₈.", "The gap in r²SCAN+rVV10 is typically 20 to 30% too narrow, by our tests."], "values": {"formation_energy_eV_per_atom": -1.163, "energy_above_hull_meV_per_atom": 0, "cohesive_energy_eV_per_atom": 3.64, "band_gap_eV": 2.81, "gap_is_direct": false, "least_direct_gap_eV": 2.88, "density_g_per_cm3": 3.61, "volume_Å3_per_atom": 33.36, "magnetic_order": "none", "dimensions_of_bonding": 3, "is_polar": false, "nearest_neighbours_Å": {"Ge–S": 2.16, "Cs–S": 3.41}, "neighbours": {"Cs1": "7 S at 3.41 to 3.60 Å", "Cs2": "7 S at 3.50 to 3.91 Å [2 more S at 4.39 Å]", "Ge": "4 S (2 at 2.16 and 2 at 2.31 Å) [GeS₄ tetrahedron, angles 93 to 117°]", "S1": "2 Ge at 2.31 Å (87° apart) and 4 Cs (2 at 3.60 and 2 at 3.91 Å)", "S2": "1 Ge at 2.16 Å and 5 Cs at 3.41 to 3.62 Å", "S3": "1 Ge at 2.16 Å and 5 Cs at 3.50 to 3.63 Å"}, "shortest_distances_of_other_pairs_Å": {"Ge–Ge": 3.17}, "lowest_mixture_of_other_formulas": [{"formula": "Cs4GeS4", "space_group": "P-43n", "share_of_atoms": 0.5, "formation_energy_eV_per_atom": -1.289, "structure_is_by_analogy": true}, {"formula": "Cs2Ge2S5", "space_group": "C2/c", "share_of_atoms": 0.5, "formation_energy_eV_per_atom": -0.951, "structure_is_from": "the Materials Project"}], "energy_above_that_mixture_meV_per_atom": -43}, "structure": {"cell": {"a": 13.686, "b": 7.159, "c": 9.911, "beta": 124.47}, "sites": [["Cs", "4i", 0.0798, 0, 0.3576], ["Cs", "4i", 0.2996, 0, 0.1834], ["Ge", "4i", 0.3847, 0, 0.8189], ["S", "4g", 0, 0.2659, 0], ["S", "4i", 0.2111, 0, 0.7753], ["S", "4i", 0.3913, 0, 0.6065]], "relaxed_in": "r²SCAN+rVV10", "before_relaxation": {"source": "a calculated one from the Open Quantum Materials Database", "space_group": "P-1", "cell": {"a": 7.285, "b": 7.679, "c": 9.122, "alpha": 87.76, "beta": 67.16, "gamma": 64.67}, "sites": [["Cs", "2i", 0.1087, 0.0766, 0.1836], ["Cs", "2i", 0.2697, 0.3005, 0.6363], ["Ge", "2i", 0.4354, 0.4488, 0.1806], ["S", "2i", 0.2321, 0.6746, 0.3912], ["S", "2i", 0.2637, 0.5055, 0.0015], ["S", "2i", 0.4494, 0.8546, 0.7787]]}}, "notes_on_the_results": {"notes": ["The crystal's relaxation began in space group P-1 with 12 atoms in the primitive cell, and ended within 0.03 Å of the higher symmetry of space group C2/m.", "Through its 4 S, Ge shares an edge with 1 Ge. That count leaves out Cs.", "Learned potentials relaxed some other structures of this formula and put them higher, and DFT didn't calculate them. The nearest is in space group P2_1/c, and is estimated to lie about 65 meV per atom higher.", "The relaxed crystal is itself among the listed phases, one built by analogy with a form of Cs₂SiS₃.", "No moments survive from a start with parallel spins.", "The band gap is indirect, from Γ to the zone-boundary point k = (1, 0, −0.5). The least direct gap lies at the zone-boundary point k = (1, 0, −0.5). Here k is in the reciprocal axes of the conventional cell."], "on_the_method": {"known_error": "On compounds with a large volume per atom in our tests, it missed measured formation enthalpies by 0.06 eV per atom and volumes by 1.7% on average. Its competing phases and elements may have used any of our builds. Put on one zero, their energies agreed within 0.13 meV per atom in nine of ten, but about one magnetic run in fifty ended in another state."}}, "run_times": {"relaxation_and_ground_state": ["The learned potential PET-MAD, first guess at the structure, which DFT may not use (12 atoms): 8 s on 4 vCPUs (AMD EPYC).", "r²SCAN+rVV10 single point (12 atoms, 36 k-points, spin-polarised): 12 s on 16 vCPUs (Intel Xeon).", "r²SCAN+rVV10 relaxation, 3 runs (12 atoms): from 8 s (36 k-points, 6 steps) to 15 s (120 k-points, 2 steps) on 16 vCPUs, summing to 33 s.", "r²SCAN+rVV10 single point with band energies, 3 runs (12 atoms, 36 k-points): from 8 s to 13 s (both of those: bands at 30 k-points) on 16 vCPUs (Intel Xeon), summing to 33 s.", "Together these used 21 vCPU-minutes."]}}